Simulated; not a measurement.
{"formula": "ScZnGa4", "space_group": "Immm", "property": "optical response and colour of a metal", "method": {"name": "r²SCAN", "program": "dft", "known_error": "In our tests on 21 metals, its reflectance near 633 nm missed the measured one by 4 percentage points in the median, but by 19 to 28 in copper, TiN and AuAl₂, and in an earlier test by 38 in VN."}, "notes": ["The spectrum is that of independent particles, without local fields or spin–orbit coupling. The free electrons' damping isn't calculated, but taken as 0.1 eV. The transitions between bands are smeared by 0.1 eV, and their lifetimes, which would smooth peaks and dips, are left out.", "A reflectance is a flat surface's at normal incidence, and the colour is that of its mirror reflection in daylight. They and ε are means over polarisations. The film is free-standing and has that mean ε, and the sunlight is AM1.5G. The sphere is far smaller than the wavelength, and a value for a range is a mean over photon energy. The dip is the lowest clear local minimum from 390 to 750 nm, and its place is only rough.", "The lowest plasmon is taken as the first energy at which ε₁ rises through zero with an ε₂ under 2, or under 5 if that zero is sharp. The strongest peak of energy loss can lie far higher. Over 8 eV ε₁ often grazes zero, so the plasmon can be many eV wide, and another zero could have counted. Its energy hasn't been tested against measurement."], "values": {"unscreened_plasma_energy_of_free_electrons_eV": 6.36, "least_unscreened_plasma_energy_over_polarisations_eV": 5.92, "polarisation_of_plasmon_and_onset": "along c", "lowest_plasmon_eV": 14.17, "interband_onset_eV": null, "reflectance_percent": {"450 nm": 71, "550 nm": 69, "633 nm": 67, "650 nm": 68}, "permittivity_at_633_nm": {"ε1": -11, "ε2": 32}, "dip_in_reflectance": {"wavelength_nm": 600, "reflectance_percent": 67}, "interband_ε2": {"0.5 eV": 57, "0.75 eV": 77, "1 eV": 72, "1.25 eV": 52, "1.5 eV": 44, "2 eV": 31, "3 eV": 19, "5 eV": 6.3}, "plasmonic_quality_−ε1/ε2_at_633_nm": 0.36, "colour_CIELAB": {"L*": 86, "a*": -1, "b*": -2, "C*": 3}, "sunlight_absorbed_by_an_opaque_piece_percent": 28, "daylight_through_a_10_nm_film_percent": 12, "width_of_hyperbolic_range_eV": 0.0, "absorption_of_a_small_sphere_in_water_um2_per_um3": {"400 to 700 nm": 8.1, "700 to 1350 nm": 2.8}, "mean_interband_ε2_from_800_to_2500_nm": 62}, "structure": {"cell": {"a": 4.142, "b": 5.799, "c": 8.463}, "sites": [["Sc", "2a", 0, 0, 0], ["Zn", "2d", 0.5, 0, 0.5], ["Ga", "8l", 0, 0.2392, 0.3373]], "relaxed_in": "r²SCAN", "starting_structure": "a calculated one from the Alexandria database"}, "ground_state": {"method": "r²SCAN", "program": "dft", "energy_above_hull_meV_per_atom": 63, "magnetic_order": "none"}, "notes_on_the_results": {"notes": ["The free electrons' plasma energy is 6.36 eV (5.9 along a, 6.0 along b and 7.1 along c). The plasmon is given for light polarised along c, where the crystal conducts best. With the transitions between bands, the lowest plasmon lies at 14.17 eV, where that polarisation's ε₁ rises through zero and ε₂, with the free electrons' part, is 0.16.", "Up to 8 eV, the mean ε₂ of the transitions between bands has a local peak of 77 at 0.8 eV. For light polarised along c, the ε₂ of the transitions between bands is already over 1 at 0.3 eV, the lowest energy that is looked at, so no onset is given. A clear window, in which it stays under 1 just above the plasmon, is looked for only where the plasmon lies under 5 eV.", "At 633 nm, by axis, ε is −0.72 + 26i along a, −20 + 33i along b and −13 + 38i along c. Depending on the polarisation, it reflects 58% along a, 74% along b and 70% along c, a contrast of 15 points by the unrounded values.", "The absorption of a small sphere of it in water has no strong, clear peak between 0.5 and 5 eV, but rises to 55 μm² per μm³ by 5 eV. The sphere's plasmon needs ε₁ near −3.5 and a small ε₂.", "From 1.98 eV to 2.43 eV, ε₁ is negative for one polarisation and positive for another, and that is the widest of several such stretches. But to count as hyperbolic it has to be larger in size than ε₂ in both, and no such range is 0.05 eV wide. Within that stretch it comes nearest at 2.20 eV, where ε is 5.1 + 31i along a, −20 + 28i along b and −16 + 39i along c."]}, "run_times": {"this_property": ["r²SCAN single point with independent-particle optics (6 atoms, 576 k-points, 288-point k-mesh for the optics, 75 bands, k·p interpolation between the k-points): 77 s on 4 vCPUs (AMD EPYC)."]}}